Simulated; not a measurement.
{"formula": "MnFe3Ga", "space_group": "P2_1/m", "property": "Bader charges", "method": {"name": "r²SCAN, with Bader's analysis of the density", "program": "our DFT code", "known_error": "In our tests on over 100 crystals, our DFT code's and VASP's mean charges of an element differed by 0.01 e in the median, and by about 0.3 e at most, in perchlorates, where our DFT code's match a calculation with all the electrons."}, "notes": ["Sites are numbered by element in the order of the structure's list, and are given only where an element's atoms differ by 0.05 e or more.", "A Bader charge is not an oxidation state: in a salt it's usually smaller, and in an alloy it also counts how the atoms share the space.", "Our own script averages the atoms' charges, and gives any maximum of the density on a bond between two like atoms of a non-metal or metalloid to those atoms.", "Electrons between the atoms, as in an electride, count as an atom's unless the density has a maximum there.", "The remaining notes are on the crystal's structure and ground state.", "r²SCAN puts the magnetic metals Cr, Fe and Co too low in energy beside many of their compounds, so one that has been made can seem unstable, most of all where that element is among its competing phases.", "r²SCAN can give a metal moments that are too large, or that the real one lacks, and can choose the wrong order."], "values": {"mean_charges_e": {"Mn": 0.3, "Fe": -0.04, "Ga": -0.19}, "charges_of_unlike_sites_e": {"Fe1": -0.06, "Fe2": -0.06, "Fe3": 0.02}, "mean_basin_volumes_Å3": {"Mn": 11.9, "Fe": 12.4, "Ga": 13.9}}, "structure": {"cell": {"a": 4.782, "b": 4.182, "c": 6.459, "beta": 102.34}, "sites": [["Mn", "2e", 0.0382, 0.25, 0.3657], ["Fe", "2e", 0.2468, 0.25, 0.7701], ["Fe", "2e", 0.6342, 0.25, 0.5685], ["Fe", "2e", 0.8544, 0.25, 0.9529], ["Ga", "2e", 0.4509, 0.25, 0.1746]], "relaxed_in": "r²SCAN", "starting_structure": "a calculated one from the Alexandria database"}, "ground_state": {"method": "r²SCAN", "program": "our DFT code", "energy_above_hull_meV_per_atom": 82, "magnetic_order": "ferromagnetic"}, "run_times": {"this_property": ["Our DFT code, r²SCAN single point with Bader charges (10 atoms, 672 k-points, spin-polarised): 64 s on 16 vCPUs (AMD EPYC)."]}}